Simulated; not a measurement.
{"formula": "InP", "space_group": "F-43m", "property": "the elastic constants, and the bulk, shear and Young's moduli", "method": {"name": "small strains, starting from the crystal as relaxed in BEEF-vdW", "program": "VASP 6.6.1", "run_in": "BEEF-vdW", "as_run": ["VASP strained the relaxed crystal, in BEEF-vdW."], "in_general": "The cell is strained slightly along each independent direction, its atoms are relaxed, and the elastic constants are read from the stresses, in the ground state's own method and magnetic order. The moduli are Hill's means for a dense polycrystal at 0 K. They say how a perfect crystal gives at first, and nothing of when it yields or breaks. Our DFT code, VASP or ABINIT gives the forces and stresses, and our own scripts fit the constants to them. Outside our DFT code they also relax the atoms, and they correct VASP's stress for its cutoff."}, "notes": ["VASP strained the relaxed crystal, in BEEF-vdW."], "values": {"bulk_modulus_in_GPa": 58, "shear_modulus_in_GPa": 30, "Young's_modulus_in_GPa": 78}, "structure": {"cell": {"a": 5.981}, "sites": [["In", "4a", 0, 0, 0], ["P", "4c", 0.25, 0.25, 0.25]], "relaxed_in": "BEEF-vdW", "starting_structure": "a measured one from the Crystallography Open Database"}, "notes_on_the_results": {"notes": ["Elastic constants in GPa (atoms relaxed under strains of about 1%): C₁₁ = 84.3, C₁₂ = 44.1, C₄₄ = 40.3.", "A polycrystal, by Hill's mean: bulk modulus 57.5 GPa, shear modulus 30.5 GPa, Young's modulus 77.7 GPa, Poisson's ratio 0.27."]}, "run_times": {"this_calculation": ["The learned potential PET-OMat, finite-difference Hessian to precondition DFT's relaxation, 2 runs (2 atoms): 10 to 11 s each on 4 vCPUs (AMD EPYC).", "VASP, BEEF-vdW relaxation in a fixed cell for the elastic constants, 2 runs (2 atoms, 19×19×19 k-mesh, 2 steps): 3.7 to 3.9 min each on 16 vCPUs (AMD EPYC).", "Together these used 2.0 vCPU-hours."]}}